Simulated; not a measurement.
{"title": "SiH₃CH₃(g) → SiH₂CH₃* + H*, at two neighbouring top atoms (bare C and bare C) on otherwise H-covered 4H-SiC(000-1)", "sort": "dissociative adsorption", "process": "epitaxy on 4H-SiC from the vapour, or its doping, pretreatment or contamination", "equation": "SiH₃CH₃(g) → SiH₂CH₃* + H*", "surface": "H-covered 4H-SiC(000-1): the face that ends in C. Each dangling bond bears H, except at the reacting site. The site is two neighbouring top atoms (C and C), which are bare. What it costs to uncover a site isn't counted. In the equation, * marks a group on the surface.", "molecules": ["methylsilane"], "series": [{"series": "dissociative adsorption, as the reaction changes (crystal: 4H-SiC; face: (000-1); cover of the other sites: H; at two neighbouring top atoms (bare C and bare C))", "what_changes": "the reaction", "here": "SiH₃CH₃(g) → SiH₂CH₃* + H*"}, {"series": "dissociative adsorption, as the face changes (reaction: SiH₃CH₃(g) → SiH₂CH₃* + H*; crystal: 4H-SiC; cover of the other sites: H)", "what_changes": "the face", "here": "(000-1), at two neighbouring top atoms (bare C and bare C)"}], "method": {"slab": "The slab has 8 atomic layers, and was built at the bulk's r²SCAN+rVV10 lattice constants. Its lowest two layers are held, as is the underside's ending of H. The top's reconstruction and cover were chosen, and weren't tested against others. For this record DFT relaxed all but the 36 held atoms of the slab's 118 (Si₄₈C₄₈H₂₂), in a periodic cell of 10.65 by 10.65 Å at 120° (0.98 nm²) that is 27.5 Å high.", "dft": "Plane-wave PAW DFT in our DFT code, with a cutoff of 510 eV (around which the plane waves fade out), a 2×2 mesh of k-points shifted from Γ by 0.5 and 0.5 of a step, Gaussian smearing of 0.02 eV and a dipole correction. Each gas is one molecule in a box, at the same cutoff. Structures were converged on r²SCAN+rVV10's own forces, to 0.03 eV/Å unless a doubt says otherwise, by our optimiser, in which a learned potential only chooses the next point. Each energy is then a single point with a search for lower electronic states, magnetic ones included. The values in HSE06-D3(BJ), rev-vdW-DF2 and RPBE are such single points on r²SCAN+rVV10's structures, and not those methods' own minima or saddles. RPBE has no dispersion term, so can put a state that dispersion binds, as it does a large adsorbed molecule, far too high.", "search": "Paths were searched with the potential PET-MAD (PET-MAD-S 1.6, learned from r²SCAN without spin), with D3(BJ) added. From 2 choices of reacting atoms it relaxed 112 poses with the bonds half made, tried to climb from 19 of them to saddles, and drove the bonds from 10 other starts, and found 11 paths, repeats included. 2 of the lowest paths were then tried in DFT. The record gives one that runs downhill from the gas if there is one, and otherwise the lowest, preferring those without side reactions. Each saddle has a negative curvature in DFT, and was followed down on both sides. A lower path, or another reaction altogether, may exist. Any barrier between the gas and the path's start wasn't searched for in DFT.", "zero_point_terms": "They are harmonic, from the vibrations of 15 atoms at and around the reacting bonds, with all the others held. Each is for r²SCAN+rVV10's own states, and needn't suit a method whose value is between others."}, "known_errors": ["This sort of step missed our check against measurements. Against 3 measured activation energies of hydrides' and HCl's sticking on Si(001) and Ge(001), with zero-point terms added and the lowest of our mechanisms for each, r²SCAN+rVV10 was off by 0.33 eV on average (98% of their mean size), and too low in each. On the same structures the error was 0.26 eV (77%) in HSE06-D3(BJ), 0.21 eV (62%) in rev-vdW-DF2, 0.19 eV (57%) in RPBE. An apparent activation energy of sticking is only a rough measure of the saddle's energy from the gas.", "In 94 random steps of this kind, a second search with two to four times the tries found a path more than 0.1 eV lower, or one with no barrier, in 6, where barriers averaged 1.0 eV. Six slower ones hadn't ended, and neither search can find a mechanism that wasn't among its routes.", "On our structures, mostly of non-metals, VASP's single points repeated 133 of r²SCAN+rVV10's barriers to 0.008 eV on average (1% of their mean size), and 159 reaction energies to 0.012 eV (1%). A finer k-mesh moved such values by under 0.01 eV on average (under 1%), and by 0.17 eV at most.", "Energies are electronic ones, extrapolated to no smearing, with no zero-point, thermal or entropy terms and no spin–orbit coupling. They hold for this slab and coverage, and the slab's size wasn't varied for this case."], "doubts": ["Some of these results are doubtful; see the notes after them."], "reacting_bonds": {"site_and_mechanism": "SiH₂CH₃ goes to a surface C atom and H to the other", "bonds_to_form": ["Si119–C6", "H124–C1"], "bonds_to_break": ["Si119–H124"]}, "outcome": "One saddle was found on the path.", "values": [{"quantity": "barrier", "definition": "The energy of the saddle less that of the adsorbed complex. The path itself starts 0.06 eV above the latter, and no barrier between those two was calculated.", "eV": {"r²SCAN+rVV10": 0.35, "HSE06-D3(BJ)": 0.33, "rev-vdW-DF2": 0.11, "RPBE": 0.33}, "agreement": "The slab's 3 methods with dispersion span 0.24 eV, or 69% of r²SCAN+rVV10's value.", "zero_point_term_to_add_eV": {"r²SCAN+rVV10": -0.06}}, {"quantity": "saddle's energy from the gas", "definition": "The energy of the saddle less that of the reactants apart. It's negative where the saddle lies below the gas's level.", "eV": {"r²SCAN+rVV10": 0.03, "HSE06-D3(BJ)": -0.13, "rev-vdW-DF2": -0.22, "RPBE": 0.48}, "agreement": "The slab's 3 methods with dispersion lie on both sides of zero, and span 0.25 eV.", "zero_point_term_to_add_eV": {"r²SCAN+rVV10": -0.04}}, {"quantity": "reverse barrier", "definition": "The energy of the saddle less that of the path's end.", "eV": {"r²SCAN+rVV10": 4.31, "HSE06-D3(BJ)": 4.56, "rev-vdW-DF2": 4.12, "RPBE": 3.94}, "agreement": "The slab's 3 methods with dispersion span 0.44 eV, or 10% of r²SCAN+rVV10's value.", "zero_point_term_to_add_eV": {"r²SCAN+rVV10": -0.22}}, {"quantity": "largest rise", "definition": "Each method's own largest rise from one state to a later one, between the reactants and the products, among the states that it calculated. In r²SCAN+rVV10 it's from the adsorbed complex to the saddle.", "eV": {"r²SCAN+rVV10": 0.35, "HSE06-D3(BJ)": 0.33, "rev-vdW-DF2": 0.11, "RPBE": 0.48}, "agreement": "The slab's 3 methods with dispersion span 0.24 eV, or 69% of r²SCAN+rVV10's value.", "zero_point_term_to_add_eV": {"r²SCAN+rVV10": -0.06}}, {"quantity": "adsorption energy", "definition": "The energy of the adsorbed complex less that of the reactants apart. It's negative where the gas binds, before it reacts. Only places near the reacting sites were searched.", "eV": {"r²SCAN+rVV10": -0.32, "HSE06-D3(BJ)": -0.46, "rev-vdW-DF2": -0.34, "RPBE": 0.16}, "agreement": "The slab's 3 methods with dispersion agree on the sign, and span 0.14 eV, or 44% of r²SCAN+rVV10's value. RPBE, without dispersion, has the opposite sign to r²SCAN+rVV10.", "zero_point_term_to_add_eV": {"r²SCAN+rVV10": 0.02}}, {"quantity": "reaction energy", "definition": "The energy of the path's end less that of the reactants apart. It's negative where the step releases energy. The product is the minimum in which this path ends, and may not be the lowest.", "eV": {"r²SCAN+rVV10": -4.28, "HSE06-D3(BJ)": -4.69, "rev-vdW-DF2": -4.34, "RPBE": -3.46}, "agreement": "The slab's 3 methods with dispersion agree on the sign, and span 0.41 eV, or 10% of r²SCAN+rVV10's value. RPBE, without dispersion, has the same sign as r²SCAN+rVV10.", "zero_point_term_to_add_eV": {"r²SCAN+rVV10": 0.17}}], "rate_constants": {"about": "log₁₀ of rates in s⁻¹ over one saddle at one site, by harmonic transition-state theory. Each takes its method's energies, and r²SCAN+rVV10's quantum vibrations of the atoms that the zero-point terms cover, with those under 50 cm⁻¹ raised to that. The spread is that of the methods with dispersion. It isn't the whole error, since tunnelling, other paths, anharmonic motion and the other atoms' entropy are left out. None is given where a barrier is too low for the theory, or from a molecule that the method binds by under 3kT. They haven't been checked against measurements, and aren't rates of growth or etching.", "tables": [{"of": "From the gas over the saddle. It's for a free site and an ideal gas at 1 Torr, and holds while adsorbed molecules mostly desorb again. None is given where they would mostly fill the site.", "rates": [{"celsius": 1100, "log10_per_second": {"r²SCAN+rVV10": 2.4, "HSE06-D3(BJ)": 2.9, "rev-vdW-DF2": 3.3, "RPBE": 0.7}, "spread_in_decades": 0.9}, {"celsius": 1350, "log10_per_second": {"r²SCAN+rVV10": 2.5, "HSE06-D3(BJ)": 3.0, "rev-vdW-DF2": 3.3, "RPBE": 1.1}, "spread_in_decades": 0.8}, {"celsius": 1600, "log10_per_second": {"r²SCAN+rVV10": 2.6, "HSE06-D3(BJ)": 3.1, "rev-vdW-DF2": 3.3, "RPBE": 1.4}, "spread_in_decades": 0.7}]}, {"of": "From the adsorbed complex over the saddle. The molecule can desorb instead, so this doesn't rank gases by how readily they react.", "rates": [{"celsius": 1100, "log10_per_second": {"r²SCAN+rVV10": null, "HSE06-D3(BJ)": 10.8, "rev-vdW-DF2": null, "RPBE": null}}, {"celsius": 1350, "log10_per_second": {"r²SCAN+rVV10": null, "HSE06-D3(BJ)": 10.9, "rev-vdW-DF2": null, "RPBE": null}}]}, {"of": "Backwards from the path's end over the saddle.", "rates": [{"celsius": 1100, "log10_per_second": {"r²SCAN+rVV10": -0.7, "HSE06-D3(BJ)": -1.6, "rev-vdW-DF2": 0.0, "RPBE": 0.7}, "spread_in_decades": 1.6}, {"celsius": 1350, "log10_per_second": {"r²SCAN+rVV10": 1.7, "HSE06-D3(BJ)": 0.9, "rev-vdW-DF2": 2.3, "RPBE": 2.9}, "spread_in_decades": 1.4}, {"celsius": 1600, "log10_per_second": {"r²SCAN+rVV10": 3.5, "HSE06-D3(BJ)": 2.8, "rev-vdW-DF2": 4.0, "RPBE": 4.5}, "spread_in_decades": 1.2}]}]}, "notes": ["In the potential, 3 of the 11 paths that were found reached the product with no saddle.", "In rev-vdW-DF2 the atoms' moments differ much from r²SCAN+rVV10's in the saddle."], "states": {"about": "All of these are r²SCAN+rVV10's, unless a key names another method. An atom's number is its place in the cell, and a bonded neighbour is any atom within about 1.3 times the sum of the covalent radii, which at a saddle can be a mere contact. Energies count from the surface before the step, with any arriving gas far away. An imaginary wavenumber is from DFT's curvature along a direction that the optimiser's model gave, so its size is a lower limit. Stiff vibrations are the harmonic ones above 1300 cm⁻¹, of the atoms around the reacting bonds alone. Atoms' moments are Hirshfeld's. A slab's gap and edges are those of the whole thin slab at its k-points, surface states and underside included, so they aren't the material's own. Those points omit Γ, so they can overstate even the slab's gap, and serve only to compare states. Where a molecule has no bound empty level, its LUMO is a state of its box. The dipole is the whole cell's, and is positive where its positive end is on top.", "in_order": [{"state": "the surface before the step", "is": "a minimum", "bonded_neighbours_Å": {"C1": "Si16 1.84, Si23 1.84, Si13 1.84", "C6": "Si16 1.84, Si20 1.84, Si17 1.84"}, "bader_charges_e": {"C1": -2.32, "C6": -2.32}, "moments_muB": {"cell": 2.0, "C1": 0.59, "C6": 0.59, "Si16": 0.11}, "gap_eV": {"r²SCAN+rVV10": 1.25, "HSE06-D3(BJ)": 1.88}, "band_edges_from_the_vacuum_eV": {"r²SCAN+rVV10": {"highest_filled": -4.38, "lowest_empty": -3.13}, "HSE06-D3(BJ)": {"highest_filled": -4.73, "lowest_empty": -2.85}}, "dipole_e_Å": 1.0}, {"state": "the arriving gas", "is": "a molecule of SiCH₆", "lengths_Å": {"Si119–H124": 1.48}, "stiff_vibrations_per_cm": [1457, 1458, 2216, 2217, 2221, 3039, 3117, 3118], "bonded_neighbours_Å": {"Si119": "H126 1.48, H125 1.48, H124 1.48, C120 1.87", "H124": "Si119 1.48"}, "bader_charges_e": {"Si119": 2.81, "H124": -0.7}, "homo_lumo_gap_eV": {"r²SCAN+rVV10": 8.06, "HSE06-D3(BJ)": 8.33}}, {"state": "the adsorbed complex", "is": "a minimum off the path, the lowest that was found with the gas whole, which may lie at another site", "energy_eV": -0.32, "lengths_Å": {"Si119–H124": 1.49, "H121–C1": 2.53, "Si119–C6": 3.5}, "stiff_vibrations_per_cm": [1450, 1456, 2194, 2212, 2216, 3009, 3088, 3104], "bonded_neighbours_Å": {"C1": "Si16 1.84, Si23 1.84, Si13 1.84", "C6": "Si16 1.84, Si17 1.84, Si20 1.84", "Si119": "H125 1.49, H124 1.49, H126 1.49, C120 1.87", "H121": "C120 1.09", "H124": "Si119 1.49"}, "bader_charges_e": {"C1": -2.32, "C6": -2.31, "Si119": 2.81, "H121": 0.04, "H124": -0.7, "sum over the atoms from the gas": -0.01}, "moments_muB": {"cell": 2.0, "C1": 0.57, "C6": 0.57}, "gap_eV": {"r²SCAN+rVV10": 1.24, "HSE06-D3(BJ)": 1.88}, "dipole_e_Å": 0.93}, {"state": "the path's start", "is": "a minimum", "energy_eV": -0.26, "lengths_Å": {"Si119–C6": 3.25, "H124–C1": 2.88, "Si119–H124": 1.49}}, {"state": "the saddle", "is": "a saddle", "energy_eV": 0.03, "lengths_Å": {"Si119–C6": 2.66, "H124–C1": 1.83, "Si119–H124": 1.59}, "angles_deg": {"H124–Si119–C6": 67, "Si119–H124–C1": 165}, "imaginary_wavenumber_per_cm": 451, "stiff_vibrations_per_cm": [1452, 1454, 2184, 2193, 3018, 3102, 3104], "bonded_neighbours_Å": {"C1": "Si16 1.84, Si13 1.85, Si23 1.85", "C6": "Si16 1.84, Si17 1.85, Si20 1.85", "Si119": "H126 1.49, H125 1.49, H124 1.59, C120 1.89", "H124": "Si119 1.59"}, "bader_charges_e": {"C1": -2.29, "C6": -2.37, "Si119": 2.67, "H124": -0.53, "sum over the atoms from the gas": 0.04}, "moments_muB": {"cell": 0.0, "C1": 0.42, "C6": -0.41}, "gap_eV": {"r²SCAN+rVV10": 1.08, "HSE06-D3(BJ)": 1.66}, "dipole_e_Å": 0.96}, {"state": "the path's end", "is": "a minimum", "energy_eV": -4.28, "lengths_Å": {"Si119–C6": 1.87, "H124–C1": 1.1, "Si119–H124": 3.35}, "stiff_vibrations_per_cm": [1458, 1462, 2170, 2183, 3023, 3058, 3098, 3113], "bonded_neighbours_Å": {"C1": "H124 1.10, Si23 1.87, Si13 1.87, Si16 1.87", "C6": "Si119 1.87, Si16 1.89, Si17 1.89, Si20 1.90", "Si119": "H125 1.49, H126 1.49, C6 1.87, C120 1.88", "H124": "C1 1.10"}, "bader_charges_e": {"C1": -2.2, "C6": -2.89, "Si119": 2.84, "H124": 0.01, "sum over the atoms from the gas": 0.71}, "gap_eV": {"r²SCAN+rVV10": 3.23, "HSE06-D3(BJ)": 3.81}, "dipole_e_Å": 0.99}]}, "structures": {"about": "Positions in Å of the reacting groups and the atoms that hold them, with the vacuum along +z. The slab is periodic in its plane, so two bonded atoms may be printed a cell apart. The minima and saddles are r²SCAN+rVV10's.", "the path's start": "C1 3.55 -0.01 15.49; C6 3.55 3.08 15.49; Si13 1.76 0.00 15.05; Si16 4.45 1.54 15.06; Si17 1.76 3.07 15.05; Si20 4.45 4.63 15.05; Si23 4.45 -1.55 15.05; Si119 3.55 2.73 18.72; C120 3.54 2.38 20.57; H121 3.55 3.31 21.14; H122 2.64 1.82 20.85; H123 4.41 1.79 20.86; H124 3.53 1.45 17.97; H125 2.36 3.54 18.35; H126 4.78 3.49 18.36", "the saddle": "C1 3.55 0.02 15.51; C6 3.55 3.06 15.53; Si13 1.76 0.00 15.05; Si16 4.46 1.54 15.02; Si17 1.77 3.07 15.06; Si20 4.44 4.61 15.07; Si23 4.44 -1.54 15.07; Si119 3.50 2.25 18.07; C120 3.42 1.20 19.64; H121 3.41 1.83 20.53; H122 2.51 0.59 19.65; H123 4.27 0.53 19.70; H124 3.50 1.05 17.03; H125 2.31 3.14 18.11; H126 4.74 3.05 18.17", "the path's end": "C1 3.55 -0.01 15.63; C6 3.55 3.07 15.73; Si13 1.77 0.00 15.04; Si16 4.44 1.54 15.07; Si17 1.78 3.08 15.06; Si20 4.44 4.61 15.06; Si23 4.44 -1.54 15.03; Si119 3.56 3.18 17.60; C120 3.47 1.60 18.62; H121 3.45 1.90 19.67; H122 2.57 1.02 18.42; H123 4.34 0.96 18.47; H124 3.55 -0.05 16.72; H125 2.42 4.02 18.07; H126 4.78 3.89 18.08"}, "notes_on_the_results": {"doubts": ["The total spin changes between the path's start and the saddle. The crossing between the spin states wasn't calculated, and may lie higher or slow the step.", "The program warned of the electronic state or energy of the saddle (changed order)."]}, "run_times": ["relaxations with the learned potential PET-MAD and D3(BJ) (118 atoms): 44 s on 8 vCPUs (AMD EPYC).", "r²SCAN+rVV10 relaxation in our DFT code, with the learned potential PET-MAD choosing the steps, 8 runs (118 to 126 atoms): 51 to 651 s each on 16 vCPUs (AMD EPYC, Intel Xeon).", "r²SCAN+rVV10 single point in our DFT code, with a search for lower electronic states, 11 runs (118 to 126 atoms): 97 to 239 s each on 16 vCPUs (AMD EPYC, Intel Xeon).", "search for the step's paths with the learned potential PET-MAD and D3(BJ) (126 atoms): 2,055 s on 16 vCPUs (AMD EPYC).", "r²SCAN+rVV10 relaxation of a molecule in our DFT code, with the learned potential PET-MAD choosing the steps (8 atoms): 19 s on 8 vCPUs (AMD EPYC).", "r²SCAN+rVV10 single point of a molecule in our DFT code, with a search for lower electronic states (8 atoms): 18 s on 8 vCPUs (AMD EPYC).", "r²SCAN+rVV10 search for saddles and their ends in our DFT code, with the learned potential PET-MAD choosing the steps (126 atoms): 1,429 s on 16 vCPUs (AMD EPYC).", "rev-vdW-DF2 single point of a molecule in our DFT code, with a search for lower electronic states (8 atoms): 14 s on 8 vCPUs (AMD EPYC).", "RPBE single point of a molecule in our DFT code, with a search for lower electronic states (8 atoms): 9 s on 8 vCPUs (AMD EPYC).", "HSE06-D3(BJ) single point of a molecule in our DFT code, with a search for lower electronic states (8 atoms): 14 s on 8 vCPUs (AMD EPYC).", "rev-vdW-DF2 single point in our DFT code, with a search for lower electronic states (118 atoms): 95 s on 16 vCPUs (AMD EPYC).", "RPBE single point in our DFT code, with a search for lower electronic states (118 atoms): 70 s on 16 vCPUs (AMD EPYC).", "HSE06-D3(BJ) single point in our DFT code, with a search for lower electronic states (118 atoms): 18 s on one H100.", "rev-vdW-DF2 single points on 3 structures in our DFT code, with a search for lower electronic states (126 atoms): 526 s on 16 vCPUs (Intel Xeon).", "RPBE single points on 3 structures in our DFT code, with a search for lower electronic states (126 atoms): 212 s on 16 vCPUs (AMD EPYC).", "HSE06-D3(BJ) single points on 3 structures in our DFT code, with a search for lower electronic states (126 atoms): 52 s on one H100.", "r²SCAN+rVV10 force constants by finite differences in our DFT code, 4 runs (118 to 126 atoms): 555 to 1,616 s each on 16 vCPUs (AMD EPYC).", "r²SCAN+rVV10 force constants by finite differences in our DFT code (8 atoms): 98 s on 8 vCPUs (AMD EPYC)."]}